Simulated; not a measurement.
{"formula": "Ca3PdN", "space_group": "Pmma", "property": "magnetic ground state among collinear orders", "method": {"name": "r²SCAN", "program": "dft", "known_error": "On metals with no moment on V to Ni or in an f shell in our tests, it told rightly whether a magnet has a net moment or is an antiferromagnet in 4 of 7, gave moments to 7 of 18 that have no magnetic order, and made weak magnets' moments several times too large. Its competing phases and elements may have used any of our builds. Put on one zero, their energies agreed within 0.13 meV per atom in nine of ten, but about one magnetic run in fifty ended in another state."}, "notes": ["The moments are spins alone, and a site's is that within a sphere whose radius is about 0.4 of its atom's shortest bond.", "A label such as Ca3 counts that element's sites, in the structure's order.", "The polarisation is averaged over about 0.1 eV."], "caution": "Some of these results are doubtful; see the notes after them.", "structure": {"cell": {"a": 4.808, "b": 4.782, "c": 9.517}, "sites": [["Ca", "2e", 0.25, 0, 0.1145], ["Ca", "2e", 0.25, 0, 0.6162], ["Ca", "2f", 0.25, 0.5, 0.3227], ["Pd", "2f", 0.25, 0.5, 0.9165], ["N", "2e", 0.25, 0, 0.3567]], "relaxed_in": "r²SCAN", "starting_structure": "a calculated one from the Alexandria database"}, "values": {"magnetic_order": "ferromagnetic", "kind_of_order_is_decided_in_this_method": false, "net_moment_μB_per_formula_unit": 0.44, "magnetisation_T": 0.047, "site_moments_μB": {"Ca3": 0.03, "N": 0.05}, "spin_polarisation_at_fermi_level_percent": 4, "list_of_orders": [{"order": "parallel spins", "energy_meV_per_magnetic_atom": 0}, {"order": "no moments", "energy_meV_per_magnetic_atom": 11.2}]}, "ground_state": {"method": "r²SCAN", "program": "dft", "energy_above_hull_meV_per_atom": 115}, "notes_on_the_results": {"notes": ["By their coarse meshes of k-points, the list's energies can be several meV off.", "The magnetic order is undecided, since no order with opposed spins was tried. The values are for parallel spins. DFT often gives a metal weak moments that the real one lacks, so this one's may not be real.", "This is the lowest state found from two collinear starts. The list's distances and energies, per magnetic atom, are from rougher runs with fewer k-points, on the structure relaxed from parallel spins. With the two compared states relaxed and with the full k-points, the best other state lies 15.8 meV per magnetic atom higher. Most of the moment lies outside the spheres of the atoms that count as magnetic, so these energies aren't couplings between those atoms' spins. The atoms that count as magnetic here are 1/3 of the Ca and all of the N."]}}